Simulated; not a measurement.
{"series": "H beside Al on the Zn site of amorphous InGaZn₄O₇ in a stack of amorphous HfO₂ on amorphous InGaZn₄O₇, by its depth at interface 1, amorphous InGaZn₄O₇ under amorphous HfO₂", "what_changes": "its depth, and with it the local bonds and strain, which differ from site to site", "about": "These values are gathered from the members' own records, and the series may have further members that aren't given here. A pair of members is compared in the methods that have both. The methods disagree on it if two put it in opposite orders, each by more than any stated margin, and it's otherwise too close to tell if one is within that margin. Signs are counted likewise. A percentage is null where the mean size is within the margin. Agreement between methods doesn't show that they're right.", "quantities": [{"quantity": "the binding energy against the free atoms or radicals, in eV, with the Fermi level at mid-gap in amorphous InGaZn₄O₇", "methods_and_checks": ["Plane-wave PAW DFT, with waves that fade out about a cutoff of 510 eV and end at 561, the one k-point (¼, ¼, ¼) and 0.01 eV of Gaussian smearing. The meta-GGA r²SCAN and the screened hybrid HSE06 each relaxed all the atoms, at a fixed lattice. The learned potential PET-MAD proposed the forms. Each defect is in its lowest held charge, and a group such as OH is whole unless a note says otherwise. A layer's band edges are calculated apart, in the same functional on a k-mesh, and lined up by the potential at its inner atoms. They are the bulk material's, and lack a thin layer's confinement, though a monolayer's are those of the lone sheet. A crystal's have r²SCAN's shift from spin–orbit coupling, which nothing else has, and a glass's lie in the tails of its bands. Against 10 measured activation energies of H₂'s reaction with dangling bonds and of the H's loss, with zero-point terms, HSE06 was 0.35 eV off on average (16% of their size). That missed our marks, but beat predicting no change between like cases. The others' mean misses were: HISS 0.36 eV (17%), r²SCAN 0.39 eV (18%). At the Si and Ge of a channel, its barriers counted from H₂ in the gas were on average 0.33 eV too low (21%), and its energies to free an H atom 0.48 eV too high (18%). Some of the measured barriers count from H₂ dissolved in the oxide, which could move that first error by 0.1 eV (6%) either way. Those are all in Si, SiGe, SiC or SiO₂, and no other material's, passivant's or step's energy was checked. r²SCAN's anharmonic X–H stretches were on average 2.6% from 12 measured ones, some of them on free surfaces. That failed our check, as it did no better between like cases than predicting no change. Against 10 measured levels of dangling bonds at Si and SiC under SiO₂, HSE06 was 0.58 eV off on average (28% of the gap). That failed our check, as it did no better between like cases than predicting no change. On Si its +1/0 levels were on average 0.31 eV too low (28%), and its 0/−1 levels 0.13 eV too high (12%). On SiC those of a C adatom over a second-layer C, which may not be the measured centre, were 2.01 eV too high (62%). Against 46 measured levels of main-group defects in bulk crystals, placed in the middle of such stacks' channels, HSE06 gave a value for 43, and was 0.13 eV off on average (7% of the gap). That missed our marks, but beat predicting no change between like cases. Against 24 measured levels of transition metals placed likewise, HSE06 was 0.18 eV off on average (13% of the gap). That passed our check. Against 9 measured levels in insulators, which are less surely assigned, HSE06 gave a value for 7, and was 0.54 eV off on average (8% of the insulator's calculated gap), mostly too low. That missed our marks, but beat predicting no change between like cases. Against 36 measured valence offsets at insulators, HSE06 was 0.73 eV off on average (36% of their size), mostly too low. That missed our marks, but beat predicting no change between like cases. HSE06's isotropic hyperfine couplings were a median of 22% from 9 measured ones. That missed our marks, but beat predicting no change between like cases."], "members": [{"member": "at a depth of 0.1 Å (Zn26, which was bonded to four O)", "note": "At mid-gap HSE06 has the charge +1 when bare, and +2 with the passivant. ", "HSE06": 4.08, "HISS": 4.22, "r²SCAN": 3.78}, {"member": "at a depth of 2.3 Å (Zn28, which was bonded to four O)", "note": "At mid-gap HSE06 has the charge +1 when bare, and +2 with the passivant.", "HSE06": 3.78, "HISS": 3.9, "r²SCAN": 3.48}, {"member": "at a depth of 6.8 Å (Zn47, which was bonded to four O)", "note": "At mid-gap HSE06 has the charge +1 when bare, and +2 with the passivant.", "HSE06": 3.47, "HISS": 3.57, "r²SCAN": 3.2}], "agreement": {"margin": 0.05, "all methods": {"on_each_member's_sign": {"agree": 3, "disagree": 0}, "on_each_pair's_order": {"agree": 3, "disagree": 0}}, "HISS against HSE06": {"on_each_member's_sign": {"agree": 3, "disagree": 0}, "on_each_pair's_order": {"agree": 3, "disagree": 0}, "mean_difference": 0.12, "mean_absolute_difference_as_percent_of_the_mean_size": 3.2, "mean_absolute_difference_in_changes_between_members_as_percent_of_their_mean_size": 6.6}, "r²SCAN against HSE06": {"on_each_member's_sign": {"agree": 3, "disagree": 0}, "on_each_pair's_order": {"agree": 3, "disagree": 0}, "mean_difference": -0.29, "mean_absolute_difference_as_percent_of_the_mean_size": 7.7, "mean_absolute_difference_in_changes_between_members_as_percent_of_their_mean_size": 4.9}}}, {"quantity": "the energy that passivation takes up, in eV, with atoms exchanged with their elements and the Fermi level at mid-gap in amorphous InGaZn₄O₇", "methods_and_checks": ["Plane-wave PAW DFT, with waves that fade out about a cutoff of 510 eV and end at 561, the one k-point (¼, ¼, ¼) and 0.01 eV of Gaussian smearing. The meta-GGA r²SCAN and the screened hybrid HSE06 each relaxed all the atoms, at a fixed lattice. The learned potential PET-MAD proposed the forms. Each defect is in its lowest held charge, and a group such as OH is whole unless a note says otherwise. A layer's band edges are calculated apart, in the same functional on a k-mesh, and lined up by the potential at its inner atoms. They are the bulk material's, and lack a thin layer's confinement, though a monolayer's are those of the lone sheet. A crystal's have r²SCAN's shift from spin–orbit coupling, which nothing else has, and a glass's lie in the tails of its bands. Against 10 measured activation energies of H₂'s reaction with dangling bonds and of the H's loss, with zero-point terms, HSE06 was 0.35 eV off on average (16% of their size). That missed our marks, but beat predicting no change between like cases. The others' mean misses were: HISS 0.36 eV (17%), r²SCAN 0.39 eV (18%). At the Si and Ge of a channel, its barriers counted from H₂ in the gas were on average 0.33 eV too low (21%), and its energies to free an H atom 0.48 eV too high (18%). Some of the measured barriers count from H₂ dissolved in the oxide, which could move that first error by 0.1 eV (6%) either way. Those are all in Si, SiGe, SiC or SiO₂, and no other material's, passivant's or step's energy was checked. r²SCAN's anharmonic X–H stretches were on average 2.6% from 12 measured ones, some of them on free surfaces. That failed our check, as it did no better between like cases than predicting no change. Against 10 measured levels of dangling bonds at Si and SiC under SiO₂, HSE06 was 0.58 eV off on average (28% of the gap). That failed our check, as it did no better between like cases than predicting no change. On Si its +1/0 levels were on average 0.31 eV too low (28%), and its 0/−1 levels 0.13 eV too high (12%). On SiC those of a C adatom over a second-layer C, which may not be the measured centre, were 2.01 eV too high (62%). Against 46 measured levels of main-group defects in bulk crystals, placed in the middle of such stacks' channels, HSE06 gave a value for 43, and was 0.13 eV off on average (7% of the gap). That missed our marks, but beat predicting no change between like cases. Against 24 measured levels of transition metals placed likewise, HSE06 was 0.18 eV off on average (13% of the gap). That passed our check. Against 9 measured levels in insulators, which are less surely assigned, HSE06 gave a value for 7, and was 0.54 eV off on average (8% of the insulator's calculated gap), mostly too low. That missed our marks, but beat predicting no change between like cases. Against 36 measured valence offsets at insulators, HSE06 was 0.73 eV off on average (36% of their size), mostly too low. That missed our marks, but beat predicting no change between like cases. HSE06's isotropic hyperfine couplings were a median of 22% from 9 measured ones. That missed our marks, but beat predicting no change between like cases."], "members": [{"member": "at a depth of 0.1 Å (Zn26, which was bonded to four O)", "note": "At mid-gap HSE06 has the charge +1 when bare, and +2 with the passivant. ", "HSE06": -1.81, "HISS": -1.96, "r²SCAN": -1.44}, {"member": "at a depth of 2.3 Å (Zn28, which was bonded to four O)", "note": "At mid-gap HSE06 has the charge +1 when bare, and +2 with the passivant.", "HSE06": -1.51, "HISS": -1.64, "r²SCAN": -1.15}, {"member": "at a depth of 6.8 Å (Zn47, which was bonded to four O)", "note": "At mid-gap HSE06 has the charge +1 when bare, and +2 with the passivant.", "HSE06": -1.21, "HISS": -1.31, "r²SCAN": -0.87}], "agreement": {"margin": 0.05, "all methods": {"on_each_member's_sign": {"agree": 3, "disagree": 0}, "on_each_pair's_order": {"agree": 3, "disagree": 0}}, "HISS against HSE06": {"on_each_member's_sign": {"agree": 3, "disagree": 0}, "on_each_pair's_order": {"agree": 3, "disagree": 0}, "mean_difference": -0.127, "mean_absolute_difference_as_percent_of_the_mean_size": 8.4, "mean_absolute_difference_in_changes_between_members_as_percent_of_their_mean_size": 8.3}, "r²SCAN against HSE06": {"on_each_member's_sign": {"agree": 3, "disagree": 0}, "on_each_pair's_order": {"agree": 3, "disagree": 0}, "mean_difference": 0.357, "mean_absolute_difference_as_percent_of_the_mean_size": 23.6, "mean_absolute_difference_in_changes_between_members_as_percent_of_their_mean_size": 5.0}}}]}